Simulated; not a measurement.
{"formula": "TlZrF5", "space_group": "P2_1/c", "property": "band gap under pressure", "method": {"name": "r²SCAN, from cells of slightly less and more volume with the shape and atoms relaxed, at 0 K", "program": "dft", "known_error": "In our tests of r²SCAN on nine mostly stiff crystals without moments, the gap's dE/d ln V was on average 1.0 eV from the measured one and its dE/dP 7 meV per GPa, though a soft crystal's error per GPa can be many times that."}, "notes": ["The slopes leave out spin–orbit coupling, which can change them.", "The remaining notes are on the crystal's structure and ground state.", "The gap of a halide in r²SCAN is typically 25 to 35% too narrow, by our tests.", "With spin–orbit coupling a gap in r²SCAN is usually too narrow, so it needn't be nearer the real one than the gap without."], "caution": "Some of these results are doubtful; see the notes after them.", "values": {"gap_slope_with_pressure_meV_per_GPa": null, "gap_slope_with_log_volume_eV": null, "least_direct_gap_slope_with_log_volume_eV": 0.73, "hydrostatic_bulk_modulus_GPa": 46.1}, "structure": {"cell": {"a": 7.311, "b": 7.959, "c": 7.954, "beta": 114.89}, "sites": [["Tl", "4e", 0.0652, 0.0404, 0.3016], ["Zr", "4e", 0.4882, 0.6623, 0.66], ["F", "4e", 0.1955, 0.7073, 0.5974], ["F", "4e", 0.2195, 0.2081, 0.6687], ["F", "4e", 0.3219, 0.0079, 0.9353], ["F", "4e", 0.4811, 0.7106, 0.9314], ["F", "4e", 0.4943, 0.5647, 0.2083]], "relaxed_in": "r²SCAN", "starting_structure": "a measured one from the Crystallography Open Database"}, "ground_state": {"method": "r²SCAN", "program": "dft", "energy_above_hull_meV_per_atom": 0, "band_gap_eV": 5.2, "band_gap_with_spin_orbit_eV": 4.94, "magnetic_order": "none"}, "notes_on_the_results": {"notes": ["With 2% less and more volume (steps of 0.02 in ln V), and the shape and atoms relaxed, the pressure changes by +0.94 and −0.90 GPa, which is a bulk modulus of 46.1 GPa. Each 1% of volume changes a by 0.67%, b by 0.22% and c by 0.15%, and the angles too.", "The r²SCAN gap changes by −17 meV when squeezed and by +2 meV when stretched. Those make no single slope, as the bottom of the conduction bands moves to another k-point when stretched. The squeezed side alone gives a dE/d ln V of 0.87 eV and the stretched side 0.10, and neither counts as a result.", "The least direct gap changes by −17 meV when squeezed and by +13 meV when stretched, so its dE/d ln V is 0.73 eV and its dE/dP is −15.9 meV per GPa.", "A slope of under 1 eV in the volume is within the method's error, so even its sign is unsure."]}, "run_times": {"this_property": ["r²SCAN relaxation in a fixed cell, 9 runs (28 atoms, 96 k-points): from 14 s (1 step) to 51 s (6 steps) on 16 vCPUs (AMD EPYC), summing to 5.1 min.", "r²SCAN single point with band energies, 3 runs (28 atoms, bands at 39 k-points): from 11 s (24 k-points) to 12 s (3×3×3 k-mesh) on 16 vCPUs (AMD EPYC), summing to 35 s.", "Together these used 90 vCPU-minutes."]}}